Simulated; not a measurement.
{"formula": "Sc6Co2Bi", "space_group": "Immm", "property": "altermagnetism and spin splitting", "method": {"name": "r²SCAN", "program": "dft", "known_error": "Its classing of a given order agreed with a second analysis for all 137 antiferromagnets in our tests, so it is as sure as the calculated order and structure."}, "notes": ["The values leave out spin–orbit coupling.", "The remaining notes are on the crystal's structure and ground state.", "r²SCAN puts the magnetic metals Cr, Fe and Co too low in energy beside many of their compounds, so one that has been made can seem unstable, most of all where that element is among its competing phases."], "caution": "The crystal's structure or ground state is in some doubt; see the notes after the results.", "values": {"is_altermagnet": false, "largest_spin_moment_within_a_sphere_μB": 0.6}, "structure": {"cell": {"a": 8.95, "b": 9.032, "c": 9.223}, "sites": [["Sc", "8l", 0, 0.2768, 0.2342], ["Sc", "8m", 0.1904, 0, 0.1765], ["Sc", "8n", 0.2845, 0.3138, 0], ["Co", "4g", 0, 0.1505, 0], ["Co", "4i", 0, 0, 0.3815], ["Bi", "2b", 0, 0.5, 0.5], ["Bi", "2d", 0.5, 0, 0.5]], "relaxed_in": "r²SCAN", "starting_structure": "a calculated one from the Alexandria database"}, "ground_state": {"method": "r²SCAN", "program": "dft", "energy_above_hull_meV_per_atom": 48, "magnetic_order": "antiferromagnetic", "kind_of_order_is_decided_in_this_method": false}, "notes_on_the_results": {"notes": ["In the calculated order, spins are parallel out to 2.19 Å, and opposed in half of the Co2–Co2 pairs at 6.80 Å and in all at 7.04 Å. An element's sites are numbered as they come in the structure. The real crystal's pattern can be another.", "It isn't an altermagnet, since a translation takes one spin's atoms to the other's, which makes the two spins' bands the same at every k-point. None of the orders that were searched is one.", "The remaining notes are on the crystal's structure and ground state.", "The magnetic order is undecided, since the lowest states are too close to rank with confidence. DFT often gives a metal weak moments that the real one lacks, so this one's may not be real."]}}